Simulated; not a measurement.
{"formula": "RbAuSe", "space_group": "Cmcm", "property": "surface energy and band edges", "of": {"face": "(0 1 0)", "termination": "Se, with Rb at 0.67 Å beneath it as cut"}, "method": {"name": "r²SCAN+rVV10 on a slab, with HSE06 for the band edges that are marked so", "program": "dft", "known_error": "In our tests on ten faces, ionisation energies were on average 0.4 eV off in HSE06 and 0.8 in r²SCAN, and up to 1.1 and 1.7 too low (MgO), and seven faces' affinities 0.3 and 0.4 eV off on average, and up to 0.9 and 1.2; the surface energy is untested."}, "notes": ["The cut breaks 13.4 Rb–Se (3.50 to 3.59 Å) bonds per nm², for the two new faces together.", "The slab is bare and stoichiometric. A learned potential (PET-OMat) chose its cut and starting positions, from which r²SCAN+rVV10 relaxed it, with its middle held. A reconstruction may have been missed.", "The remaining notes are on the crystal's structure and ground state.", "The gap in r²SCAN+rVV10 is typically 20 to 30% too narrow, by our tests.", "With spin–orbit coupling a gap in r²SCAN+rVV10 is usually too narrow, so it needn't be nearer the real one than the gap without."], "structure": {"cell": {"a": 6.719, "b": 8.348, "c": 6.688}, "sites": [["Rb", "4c", 0, 0.3686, 0.25], ["Au", "4a", 0, 0, 0], ["Se", "4c", 0, 0.788, 0.25]], "relaxed_in": "r²SCAN+rVV10", "starting_structure": "a measured one from the Crystallography Open Database", "slab": {"atoms": 36, "thickness_A": 25.0, "surface_cell": {"a": 6.72, "b": 6.69, "gamma": 90.0}}}, "values": {"surface_energy_J_per_m2": 0.35, "ionisation_energy_eV": 4.37, "electron_affinity_eV": 2.27, "ionisation_energy_hse06_eV": 4.8, "electron_affinity_hse06_eV": 2.14, "gap_at_face_eV": 2.1, "tensile_surface_stress_averaged_over_directions_N_per_m": 0.2, "outer_atoms_move_out_from_slab_middle_A": {"Se": 0.01}}, "ground_state": {"method": "r²SCAN+rVV10", "program": "dft", "energy_above_hull_meV_per_atom": 0, "magnetic_order": "none"}, "notes_on_the_results": {"notes": ["The values leave out spin–orbit coupling, which takes the crystal's gap from 2.10 to 2.00 eV, and can move both band edges."]}, "run_times": {"this_property": ["The learned potential PET-OMat, first guess at the structure, which DFT may not use (6 atoms): 10 s on 4 vCPUs (AMD EPYC).", "The learned potential PET-OMat, screening and relaxations of candidate slabs, 3 runs (at most 128 atoms): from 58 s (1 face) to 4.8 min (13 faces) on 16 vCPUs (AMD EPYC), summing to 6.8 min.", "r²SCAN+rVV10 relaxation in a fixed cell, 5 runs (cell with vacuum): from 13 s (18 atoms, 9 k-points, 4 steps) to 22 s (36 atoms, 9 k-points, 4 steps) on 16 vCPUs (AMD EPYC), summing to 96 s.", "r²SCAN+rVV10 single point, 7 runs: from 6 s (6 atoms, 54 k-points) to 30 s (18 atoms, 12 k-points, cell with vacuum) on 4 vCPUs (Intel Xeon), summing to 2.1 min.", "r²SCAN+rVV10 single point, 3 runs (9 k-points, cell with vacuum): from 14 s (30 atoms) to 16 s (42 atoms) on 16 vCPUs (AMD EPYC), summing to 45 s.", "r²SCAN+rVV10 single point with band energies, 2 runs (9 k-points, bands at 16 k-points, cell with vacuum): 33 s (36 atoms) and 35 s (42 atoms) on 16 vCPUs (AMD EPYC).", "r²SCAN+rVV10 single point with band energies, 2 runs (6 atoms, bands at 1 k-point): 5 s (45 k-points) and 8 s (64 k-points) on 4 vCPUs (Intel Xeon).", "HSE06 single point with band energies (6 atoms, 64 k-points, bands at 3 k-points): 19 s on 16 vCPUs (AMD EPYC).", "HSE06 single point, 2 runs (4 k-points, cell with vacuum): 32 s (24 atoms) and 44 s (30 atoms) on 16 vCPUs (AMD EPYC).", "Together these used 3.3 vCPU-hours.", "These runs were for 3 cuts of its faces together."]}}